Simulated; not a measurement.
{"formula": "La2Co2Ge", "space_group": "C2/c", "property": "magnetocrystalline anisotropy and orbital moments", "method": {"name": "r²SCAN with spin–orbit coupling, in the projected form, by second variation, summed by tetrahedra, without the spins' canting", "program": "dft", "known_error": "On 20 ferromagnetic metals in our tests, given their measured structures and orders, it had the measured easy direction for 16 and the anisotropy constant within a factor of two for 10, but another order can reverse its sign. r²SCAN has no unique form for spins that can tilt. On 60 random magnets with small cells, in the DFT code but with smearing, older PAW data and coarser k-meshes, the spin–orbit part in its multicollinear form, which we trust less, differed from the projected form's by a median of 21%, and had the other sign for 6."}, "notes": ["The anisotropy is for 0 K, and includes the dipolar energy. We haven't tested the orbital moments against measurements.", "The remaining notes are on the crystal's structure and ground state.", "r²SCAN puts the magnetic metals Cr, Fe and Co too low in energy beside many of their compounds, so one that has been made can seem unstable, most of all where that element is among its competing phases.", "r²SCAN can give a metal moments that are too large, or that the real one lacks, and can choose the wrong order."], "structure": {"cell": {"a": 9.377, "b": 5.709, "c": 7.897, "beta": 103.97}, "sites": [["La", "8f", 0.1461, 0.1438, 0.147], ["Co", "8f", 0.1473, 0.3618, 0.4992], ["Ge", "4e", 0, 0.6288, 0.25]], "relaxed_in": "r²SCAN", "starting_structure": "a calculated one from the Alexandria database"}, "values": {"anisotropy_constant_MJ_per_m3": 0.13, "anisotropy_energy_meV_per_magnetic_atom": 0.043, "easy_axis": "[0.18 0 1]", "hard_axis": "b", "direction_is_clear_of_the_k_point_error": true, "orbital_moments_μB": {"spins along [0.18 0 1]": {"La": -0.013, "Co": 0.07}, "spins along [1 0 0.04]": {"La": -0.003, "Co": 0.076}}}, "ground_state": {"method": "r²SCAN", "program": "dft", "energy_above_hull_meV_per_atom": 198, "magnetic_order": "antiferromagnetic"}, "notes_on_the_results": {"notes": ["In the calculated order, spins are parallel out to 3.18 Å, and opposed in all of the Co–Co pairs at 4.23 Å and in all at 4.25 Å. The real crystal's pattern can be another.", "Spin–orbit coupling is added to the collinear state by second variation. In r²SCAN the spin moments within atomic spheres are La ±0.07, Co ±1.29 μB.", "The easiest direction is [0.18 0 1]. Spins along [1 0 0.04] cost 0.043 meV per magnetic atom more, and along b, the hardest, 0.059. The barrier between the first two is K = 0.134 MJ/m³, to within about 0.010 from the k-points and how they are summed.", "In meV per magnetic atom, the energy along [1 0 0.04] less that along [0.18 0 1] is made of +0.059 from spin–orbit coupling in second variation with smearing, −0.005 from removing the smearing and −0.011 from the dipolar fields between the atoms (without a sample's shape). Half the change in each element's spin–orbit energy is La +0.088, Co +0.015, Ge −0.046. That splits what two elements cause together equally between them, and would add up to the first part if second order were exact.", "Orbital moments are means over a site's atoms, projected on orthogonalised (Löwdin) atomic orbitals, in second variation, and positive where parallel to the atom's spin.", "The dipolar part is summed over the spin density of the run without spin–orbit coupling. It leaves out each atom's field on itself, taking an atom to be all the points that lie nearest to it. With touching spheres as the atoms, it would be −0.012 meV per magnetic atom, in place of −0.011.", "In its projected form, r²SCAN sees the spin density only along the direction that is being tested, so a tilt of the spins away from that direction has no exchange field. Symmetry lets the spins cant when they lie along some of these directions. The projected form leaves out the energy of that canting, which can exceed the whole anisotropy, and reverse its sign.", "The finest k-mesh has 1,568 points. The directions' energies are summed on it by tetrahedra, which have no smearing but converge more slowly with the k-mesh. The density, the spin and orbital moments and the elements' shares have a Gaussian smearing of 0.1 eV. The PAW data and the cutoff, of 561 eV, are the defaults of the DFT code."]}, "run_times": {"this_property": ["r²SCAN single point (10 atoms, 196 k-points, spin-polarised): 75 s on 8 vCPUs (Intel Xeon).", "NumPy and SciPy, dipolar sum over the spin density: 6 s on 8 vCPUs (Intel Xeon).", "r²SCAN single point with force-theorem magnetic anisotropy, continued from the converged state (10 atoms, 196 k-points, 1,568-point k-mesh for the non-self-consistent bands, spin-polarised): 18 min on 8 vCPUs (Intel Xeon).", "Together these used 2.6 vCPU-hours."]}}